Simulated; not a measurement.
{"formula": "MnPd", "space_group": "P4/mmm", "property": "plasma frequency and Fermi velocity", "method": {"name": "r²SCAN", "program": "The DFT code and BoltzTraP2 26.3.1", "known_error": "In our tests on 28 metals, its plasma frequencies missed the measured ones by 13% in the median and were mostly too high, most of all in the magnets Fe and FeSn, at 1.7 and 2.6 times the measured."}, "notes": ["BoltzTraP2 interpolated the bands from 315 irreducible k-points. The sums over the Fermi surface are at 300 K, without spin–orbit coupling. The plasma frequency is Drude's, unscreened. All electrons are taken to have one mean free path λ, which isn't calculated. Correlations that make electrons heavier are left out.", "These are the figures of the magnetic order that is given, and can change much with that order.", "The remaining notes are on the crystal's structure and ground state.", "r²SCAN can give a metal moments that are too large, or that the real one lacks, and can choose the wrong order.", "r²SCAN's large moments on Mn made several metals' volumes over 5% too large in our tests."], "values": {"plasma_frequency_eV": 2.79, "rms_fermi_velocity_1e5_m_per_s": 6.17, "resistivity_times_mean_free_path_1e-16_ohm_m2": 41.3, "lowest_plasma_frequency_eV": 2.54, "highest_plasma_frequency_eV": 2.9, "resistivity_times_mean_free_path_along_best_axis_1e-16_ohm_m2": 37.9, "resistivity_times_mean_free_path_along_worst_axis_1e-16_ohm_m2": 50.2}, "structure": {"cell": {"a": 2.847, "c": 3.626}, "sites": [["Mn", "1a", 0, 0, 0], ["Pd", "1d", 0.5, 0.5, 0.5]], "relaxed_in": "r²SCAN", "starting_structure": "a measured one from the Crystallography Open Database"}, "ground_state": {"method": "r²SCAN", "program": "dft", "energy_above_hull_meV_per_atom": 0, "magnetic_order": "antiferromagnetic"}, "notes_on_the_results": {"notes": ["The plasma frequency is 2.90 eV in the ab plane and 2.54 along c, with a root mean square of 2.79.", "The resistivity times λ is 37.9 × 10⁻¹⁶ Ω m² in the ab plane and 50.2 along c, with a harmonic mean of 41.3."]}, "run_times": {"this_property": ["r²SCAN single point with band energies, 3 runs (4 atoms, 3,528 k-points, spin-polarised): from 10 s (bands at 125 k-points) to 19 s (bands at 320 k-points) on 16 vCPUs (AMD EPYC), summing to 43 s.", "BoltzTraP2, band interpolation and Boltzmann transport, 2 runs (4 atoms, 6 bands): 16 s (125 irreducible k-points) and 16 s (315 irreducible k-points) on 4 vCPUs (AMD EPYC).", "Together these used 14 vCPU-minutes."]}}